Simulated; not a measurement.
{"formula": "MnS", "space_group": "P6_3mc", "property": "piezoelectric response", "method": {"name": "r²SCAN, from the Berry phases and stresses of strained cells, the Born charges and the vibrations at Γ, at 0 K, with those charges from Berry phases, and with the electronic permittivity in HSE06, in its magnetic order and averaged over that order's domains", "program": "dft", "known_error": "In our tests of r²SCAN on three crystals like wurtzite, d₃₃ was 2 to 20% from the measured one, and a soft crystal's coefficients, or those whose electrons' and atoms' parts largely cancel, can be much further off; none of those tests was on a magnet."}, "notes": ["Perturbation theory here doesn't take r²SCAN with spin, so the electronic permittivity, on which k² and g rest in part, is HSE06's. In our tests HSE06's electronic permittivity was 5% below the measured one in MnO, and 7 to 25% below PBEsol+U's in four oxides.", "The coefficients are the independent ones of one structural domain, in Voigt's notation, with x along a and y in the plane of a and b. e is for a held strain, and d for a free crystal. Both change sign in the inverted crystal.", "The remaining notes are on the crystal's structure and ground state.", "r²SCAN can choose the wrong magnetic order, or give one to a crystal that really has none."], "caution": "Some of these results are doubtful; see the notes after them.", "values": {"largest_longitudinal_e_C_per_m2": 0.27, "largest_longitudinal_d_pC_per_N": 6.0, "largest_shear_d_pC_per_N": 8.8, "size_of_hydrostatic_d_pC_per_N": 1.0, "largest_longitudinal_g_mV_m_per_N": 82.4, "largest_thickness_coupling_k2_percent": 1.1, "largest_shear_thickness_coupling_k2_percent": 2.4, "largest_clamped_film_e31f_C_per_m2": 0.3, "largest_harvesting_figure_GPa": 1.3, "e_C_per_m2": {"e15": -0.1, "e31": -0.18, "e33": 0.27}, "d_pC_per_N": {"d15": -6.7, "d31": -3.5, "d33": 6.0}, "elastic_constants_GPa": {"C11": 82.4, "C12": 47.6, "C13": 46.0, "C33": 98.6, "C44": 15.3}}, "structure": {"cell": {"a": 3.92, "c": 6.426}, "sites": [["Mn", "2b", "1/3", "2/3", 0], ["S", "2b", "1/3", "2/3", 0.3744]], "relaxed_in": "r²SCAN", "starting_structure": "a calculated one from the Materials Project"}, "ground_state": {"method": "r²SCAN", "program": "dft", "energy_above_hull_meV_per_atom": 0, "magnetic_order": "antiferromagnetic"}, "notes_on_the_results": {"notes": ["The longitudinal e is largest in size along c, at +0.27 C/m². Of that, −0.74 comes from the electrons with the atoms held, and +1.01 from the atoms' shifts, which follow the vibration at 280 cm⁻¹ (63% S and 37% Mn, by kinetic energy).", "A plate's most nearly longitudinal thickness vibration has a coupling k² of up to 1.1%, with the plate's normal along c. Along it, the static permittivity with the cell held is 8.0, and the stiffness against stretching is 99 GPa. A shear thickness vibration's k² is up to 2.4%, with the normal along any direction 32° from c. Its motion is along (x, y, z) = (0.89, 0.00, −0.45) if the normal lies between x and z, with an e of 0.19 C/m² in size and a stiffness at zero field of 20.4 GPa. The static permittivity along that normal is 7.8.", "In a film that its substrate holds in the plane, the transverse coefficient e₃₁,f, which is the charge on its faces for a stretch in the plane, is up to 0.30 C/m² in size, with the film's normal along c. With that normal, e₃₁,f is −0.30 C/m² for any stretch in the plane. Of the −0.30, +0.71 comes from the electrons with the atoms held, and −1.01 from the atoms' shifts, which follow the vibration at 280 cm⁻¹ (63% S and 37% Mn, by kinetic energy). The harvesting figure e₃₁,f²/ε is up to 1.3 GPa, with the normal along c, where the film's relative permittivity is 8.0.", "In size, the largest longitudinal d is 6.0 pC/N, along c. The largest voltage coefficient g of a plate with electrodes on its faces, which is d over the free crystal's permittivity, both along its normal, is 82.4 mV m/N, along c. The largest shear coefficient of any cut is 8.8 pC/N in size, with the field along any direction 31° from c, and the shear in a plane that contains the field. The hydrostatic coefficient, which is the polarisation that an equal pressure on all sides gives, is 1.0 pC/N in size. For a field along the polar axis, in whichever sense gives the larger result, the least of the three principal strain coefficients is −4.7 pC/N.", "The electrons' and the atoms' parts largely cancel, so e and the figures that follow from it are rough.", "For comparison, the crystal was relaxed again and calculated wholly in PBEsol, with a U of 3.9 eV on Mn. Its volume there is 3.3% larger. Its gap on the k-mesh is then 2.95 eV. That gives a largest longitudinal e of 0.37 C/m² and d of 9.2 pC/N. That relaxation, and any run in PBEsol with phonons or Berry phases, count in this record's times, but not in its values.", "The remaining notes are on the crystal's structure and ground state.", "In its magnetic order, a distortion strains the crystal by up to 0.3%, which is averaged out in the structure that is given.", "Without a U, the gap in r²SCAN of a compound with moments on an open d shell can be several times too narrow."]}, "run_times": {"this_property": ["r²SCAN finite-difference Γ-point phonons with their ground state (16 atoms, 48 k-points, spin-polarised): 2.7 min on 16 vCPUs (AMD EPYC).", "r²SCAN single point with Berry-phase polarisation, 19 runs (16 atoms, spin-polarised): from 9 s (4×4×4 k-mesh) to 27 s (100 k-points) on 16 vCPUs (AMD EPYC), summing to 6.4 min.", "r²SCAN single point with Berry-phase polarisation (16 atoms, 4×4×4 k-mesh, spin-polarised): 38 s on 4 vCPUs (AMD EPYC).", "HSE06 single point (16 atoms, 3×3×3 k-mesh, spin-polarised): 36 s on 16 vCPUs (AMD EPYC).", "HSE06 DFPT permittivity and Born charges with their ground state (16 atoms, 3×3×3 k-mesh, further k-points of its own for the field's response, spin-polarised): 4.5 min on 32 vCPUs (AMD EPYC).", "PBEsol+U single point, 2 runs (16 atoms, spin-polarised): 14 s (36 k-points) and 26 s (120 k-points) on 4 vCPUs (AMD EPYC).", "PBEsol+U relaxation (16 atoms, 36 k-points, spin-polarised, 5 steps): 9 s on 16 vCPUs (AMD EPYC).", "PBEsol+U single point with band energies, 2 runs (16 atoms, 120 k-points, spin-polarised): 7 s (bands at 8 k-points) and 24 s (bands at 66 k-points) on 16 vCPUs (AMD EPYC).", "PBEsol+U DFPT Γ-point phonons, permittivity and Born charges with their ground state (16 atoms, 48 k-points, further k-points of its own for the field's response, spin-polarised): 1.8 min on 16 vCPUs (AMD EPYC).", "PBEsol+U single point with Berry-phase polarisation, 7 runs (16 atoms, 4×4×4 k-mesh, spin-polarised): 30 to 34 s each on 4 vCPUs (AMD EPYC), summing to 3.8 min.", "Together these used 6.0 vCPU-hours."]}}